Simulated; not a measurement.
{"formula": "V4BC2", "space_group": "Cmcm", "property": "relaxed structure and formation energy", "method": {"name": "r²SCAN", "program": "dft", "known_error": "On alloys and other crystals with few anions or none in our tests, it missed measured formation enthalpies by 0.05 eV per atom and volumes by 1.5% on average. Its competing phases and elements may have used any of our builds. Put on one zero, their energies agreed within 0.13 meV per atom in nine of ten, but about one magnetic run in fifty ended in another state."}, "notes": ["A learned potential took the relaxation's first steps, and DFT finished it. No distortion of lower symmetry was looked for, except any that an order of spins or orbitals brings, so the crystal may be unstable against one.", "The hull is built from a list of measured and predicted phases of these elements, in the same method. Most of those were relaxed by a learned potential and then loosely by DFT, which in a few left the potential's cell as it was.", "In our tests the cohesive energies of 22 transition metals missed by 0.4 eV per atom on average, and a compound carries its elements' errors in proportion.", "The states at the Fermi level are averaged over about 0.1 eV.", "A label such as V1 counts that element's sites, in the structure's order.", "The formation energy is relative to bcc V, α-rhombohedral B and graphite.", "Our list of phases has no other structure of this formula, so none was compared."], "values": {"formation_energy_eV_per_atom": -0.654, "energy_above_hull_meV_per_atom": 52, "cohesive_energy_eV_per_atom": 6.38, "band_gap_eV": 0.0, "states_at_fermi_level_per_eV_per_atom": 0.45, "unenhanced_sommerfeld_coefficient_mJ_per_K2_per_mol_of_atoms": 1.06, "density_g_per_cm3": 5.76, "volume_Å3_per_atom": 9.82, "magnetic_order": "none", "dimensions_of_bonding": 3, "is_polar": false, "nearest_neighbours_Å": {"V–C": 1.98, "V–B": 2.12}, "neighbours": {"V1": "4 C at 2.07 Å, 2 B at 2.64 Å and 12 V at 2.81 to 2.96 Å [VC₄B₂ octahedron, uneven bonds]", "V2": "2 C at 1.98 Å, 2 B at 2.12 Å and 12 V at 2.84 to 3.00 Å", "V3": "3 C (1 at 1.98 and 2 at 2.01 Å), 2 B at 2.30 Å and 11 V at 2.60 to 3.00 Å", "B": "8 V (2 at 2.12, 4 at 2.30 and 2 at 2.64 Å)", "C": "6 V (2 at 1.98, 2 at 2.01 and 2 at 2.07 Å)"}, "lowest_mixture_of_other_formulas": [{"formula": "V6C5", "space_group": "P3_112", "share_of_atoms": 0.393, "formation_energy_eV_per_atom": -0.662, "structure_is_from": "the Materials Project"}, {"formula": "V2C", "space_group": "Pnma", "share_of_atoms": 0.321, "formation_energy_eV_per_atom": -0.572, "structure_is_by_analogy": true}, {"formula": "VB", "space_group": "Cmcm", "share_of_atoms": 0.286, "formation_energy_eV_per_atom": -0.917, "structure_is_from": "the Materials Project"}], "energy_above_that_mixture_meV_per_atom": 52}, "structure": {"cell": {"a": 2.955, "b": 9.503, "c": 9.791}, "sites": [["V", "4a", 0, 0, 0], ["V", "4c", 0, 0.4449, 0.25], ["V", "8f", 0, 0.2704, 0.6172], ["B", "4c", 0, 0.1042, 0.25], ["C", "8f", 0, 0.3625, 0.0642]], "relaxed_in": "r²SCAN", "before_relaxation": {"source": "a calculated one from the Alexandria database", "space_group": "Cmcm", "cell": {"a": 2.97, "b": 9.545, "c": 9.846}, "sites": [["V", "4a", 0, 0, 0], ["V", "4c", 0, 0.4459, 0.25], ["V", "8f", 0, 0.2698, 0.6173], ["B", "4c", 0, 0.1059, 0.25], ["C", "8f", 0, 0.3632, 0.0641]]}}, "notes_on_the_results": {"notes": ["Through its 4 C, V1 shares edges with 4 V, and corners with 12 V (V–C–V 90 to 177°). Through its 2 C, V2 shares corners with 10 V (V–C–V 91 to 177°). Through its 3 C, V3 shares edges with 3 V, and corners with 9 V (V–C–V 90 to 177°). That count leaves out B.", "The V₂C in the mixture lies 9 meV per atom below a measured form, which is in space group Pbcn (COD 1533881).", "The relaxed crystal is itself among the listed phases, one from Alexandria.", "No lower state came from starting with parallel or opposed spins."]}, "run_times": {"relaxation_and_ground_state": ["The learned potential PET-OMat, first guess at the structure, which DFT may not use (14 atoms): 16 s on 4 vCPUs (AMD EPYC).", "r²SCAN single point, 10 runs (14 atoms): from 12 s (240 k-points, light settings) to 32 s (240 k-points, spin-polarised, light settings) on 4 vCPUs (AMD EPYC), summing to 3.3 min.", "r²SCAN single point, 8 runs: from 8 s (14 atoms, 640 k-points) to 18 s (28 atoms, 120 k-points, spin-polarised, light settings) on 16 vCPUs (AMD EPYC), summing to 1.7 min.", "r²SCAN relaxation (14 atoms, 324 k-points, 6 steps): 12 s on 16 vCPUs (AMD EPYC).", "r²SCAN single point with band energies (14 atoms, 324 k-points, bands at 274 k-points): 11 s on 16 vCPUs (AMD EPYC).", "Together these used 48 vCPU-minutes."]}}